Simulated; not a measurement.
{"formula": "PbYCuS3", "space_group": "Pnma", "property": "lattice thermal conductivity", "of": {"temperature_K": 300}, "method": {"name": "the phonons' Boltzmann equation with three-phonon, four-phonon and isotope scattering, and wave-like tunnelling between branches, on forces from r²SCAN", "program": "The DFT code, phono3py 4.13 and FourPhonon 1.3, with our own scripts for the force constants", "known_error": "In our test of r²SCAN near 300 K on 7 crystals with such strongly damped phonons, it was typically a factor of 1.4 from the measured value, and mostly too low."}, "notes": ["The crystal is taken as perfectly ordered, and any mixing of its elements on one kind of site, as in a solid solution, would usually lower the conductivity, and greatly if their masses differ widely.", "The conductivity is a mean over directions, for the perfect lattice as it is at 0 K, whether or not that survives to this temperature.", "The force constants were fitted to the forces in 58 randomly displaced supercells, with Born charges found by perturbation theory with r²SCAN.", "The strongest bonds set the cubic forces' share, which says little of a loosely held atom.", "The carriers' medians are weighted by the heat that each mode carries, and that of the free path needn't be the product of the other two. These medians follow whichever modes still carry the heat, so more scattering can raise them.", "The carriers' speed along a direction is only its part that way, and the figures that name no direction are of the mean.", "Branches are counted from the lowest at each wavevector.", "The phonons' mesh has 325 wavevectors, and a listed mode's share of the heat is that of all its equivalent wavevectors together. The modes nearest Γ also stand for the longer waves that the mesh misses, so their shares, and those of the lowest frequencies, depend on the mesh. The four-phonon rates are sampled at random, so the lifetime and share of a mode that is scattered mostly that way can be far off.", "Tunnelling between branches is in the conductivity, and is left out of the shares of the heat and of the medians.", "Wavevectors q are in the reciprocal axes of the conventional cell.", "The vibrations are calculated without spin–orbit coupling, which can shift them with such heavy atoms.", "The remaining notes are on the crystal's structure and ground state.", "r²SCAN puts Cu's and Ag's filled d levels too high, so such a compound's gap is typically 0.6 to 1.1 eV too narrow, and can close.", "With spin–orbit coupling a gap in r²SCAN is usually too narrow, so it needn't be nearer the real one than the gap without."], "caution": "Some of these results are doubtful; see the notes after them.", "structure": {"cell": {"a": 10.284, "b": 3.919, "c": 12.97}, "sites": [["Pb", "4c", 0.2187, 0.25, -0.0005], ["Y", "4c", 0.4801, 0.25, 0.2399], ["Cu", "4c", 0.2672, 0.25, 0.7213], ["S", "4c", 0.0947, 0.25, 0.6082], ["S", "4c", 0.2347, 0.25, 0.3256], ["S", "4c", 0.4532, 0.25, 0.6189]], "relaxed_in": "r²SCAN", "starting_structure": "a calculated one from the Materials Project"}, "values": {"conductivity_W_per_m_K": 0.69, "conductivity_by_axis_W_per_m_K": {"a": 0.72, "b": 1.0, "c": 0.36}, "isotopically_pure_conductivity_W_per_m_K": 0.7, "conductivity_in_100_nm_grains_W_per_m_K": 0.66, "conductivity_by_axis_within_one_100_nm_grain_W_per_m_K": {"a": 0.69, "b": 0.98, "c": 0.31}, "frequency_below_which_heat_is_carried_in_100_nm_grains_cm-1": {"50%": 90, "90%": 158}, "percent_of_heat_by_the_lowest_three_branches_in_100_nm_grains": 11, "lattice_thermal_diffusivity_mm2_per_s": 0.39, "isochoric_heat_capacity_MJ_per_m3_K": 1.79, "heat_carriers": {"median_free_path_nm": 2.2, "median_speed_km_per_s": 1.7, "median_lifetime_ps": 1.4, "percent_of_heat_capacity_that_carries_half_the_heat": 4.8}, "heat_carriers_along_the_best_direction": {"median_speed_km_per_s": 1.5, "median_lifetime_ps": 1.2, "percent_of_heat_capacity_that_carries_half_the_heat": 3.3}, "heat_carriers_along_the_worst_direction": {"median_speed_km_per_s": 1.2, "median_lifetime_ps": 8.3, "percent_of_heat_capacity_that_carries_half_the_heat": 0.06}, "frequency_below_which_heat_is_carried_cm-1": {"50%": 82, "90%": 157}, "percent_of_heat_by_frequency_cm-1": {"0 to 25": 21, "25 to 50": 13, "50 to 75": 14, "75 to 100": 7, "100 to 125": 9, "125 to 150": 22, "150 to 175": 6, "175 to 200": 1, "200 to 225": 2, "225 to 250": 2, "over 250": 3}, "percent_of_heat_by_branch": {"1": 5, "2": 3, "3": 4, "4": 4, "5": 4, "6": 9, "7 to 72": 71}, "modes_that_carry_the_most_heat": [{"branch": 6, "at": "q = (0, 0, 1/5)", "equivalent_wavevectors": 2, "frequency_cm-1": 19, "speed_km_per_s": 3.6, "lifetime_ps": 22, "percent_of_heat": 4.2}, {"branch": 4, "at": "q = (1/5, 0, 1/5)", "equivalent_wavevectors": 4, "frequency_cm-1": 17, "speed_km_per_s": 1.7, "lifetime_ps": 20, "percent_of_heat": 1.8}, {"branch": 1, "at": "q = (0, 1/13, 0)", "equivalent_wavevectors": 2, "frequency_cm-1": 15, "speed_km_per_s": 1.9, "lifetime_ps": 19, "percent_of_heat": 1.5}, {"branch": 1, "at": "q = (0, 0, 1/5)", "equivalent_wavevectors": 2, "frequency_cm-1": 10, "speed_km_per_s": 1.9, "lifetime_ps": 24, "percent_of_heat": 1.2}, {"branch": 2, "at": "q = (1/5, 0, 0)", "equivalent_wavevectors": 2, "frequency_cm-1": 13, "speed_km_per_s": 1.9, "lifetime_ps": 16, "percent_of_heat": 1.1}, {"branch": 7, "at": "q = (0, 1/13, 1/5)", "equivalent_wavevectors": 4, "frequency_cm-1": 34, "speed_km_per_s": 3.2, "lifetime_ps": 3.5, "percent_of_heat": 1.1}, {"branch": 6, "at": "q = (1/5, 0, 0)", "equivalent_wavevectors": 2, "frequency_cm-1": 25, "speed_km_per_s": 2.5, "lifetime_ps": 8.3, "percent_of_heat": 1.1}, {"branch": 6, "at": "q = (0, 1/13, 0)", "equivalent_wavevectors": 2, "frequency_cm-1": 29, "speed_km_per_s": 3.6, "lifetime_ps": 2.8, "percent_of_heat": 0.7}], "heat_capacity_weighted_anharmonic_linewidth_percent_of_frequency": 7.0, "that_linewidth_without_four_phonon_scattering_percent": 4.2, "cubic_forces_at_classical_thermal_displacements_percent_of_harmonic": 22, "four_phonon_percent_of_heat_carrying_phonons_scattering": 25, "tunnelling_percent_of_conductivity": 30}, "ground_state": {"method": "r²SCAN", "program": "dft", "energy_above_hull_meV_per_atom": 0, "magnetic_order": "none"}, "notes_on_the_results": {"notes": ["The conductivity would be 38% higher without four-phonon scattering, and unchanged in the relaxation-time approximation.", "Our own correction for the longest sound waves, which phono3py's mesh samples poorly, gives 4% of the conductivity.", "The grains' walls are taken to scatter every phonon. The conductivity in grains includes 0.21 W/(m K) of tunnelling, which was calculated again with the walls' scattering added to the modes' widths. The values by axis within one grain include tunnelling.", "Tunnelling isn't calculated again for the mean values without four-phonon scattering and with one isotope of each element, but is held at 0.21 W/(m K).", "By the fitted force constants, the lowest optical mode at Γ is 14 cm⁻¹, moving the atoms mostly along b, with 99% of its kinetic energy on Pb; and the lowest mode of the waves that double the cell, at q = (1/2, 0, 0), is 15 cm⁻¹, moving the atoms mostly along b, with 98% of its kinetic energy on Pb. Under 40 cm⁻¹ the fit can be off by tens of cm⁻¹, and can hide a weak instability. A mode can be low because its atoms are heavy, so these shares needn't show which atom is held most loosely.", "At 300 K its phonons are strongly damped. Heat then also shifts their frequencies, which is left out, and can change the value by a third or more.", "A separate calculation of its harmonic spectrum, by frozen waves, found no imaginary mode at its own wavevectors."]}, "run_times": {"this_property": ["Drawing of randomly displaced supercells: 2 s on 4 vCPUs (AMD EPYC).", "r²SCAN single point, 62 runs: from 13 s (72 atoms, 5 k-points) to 2.3 min (120 atoms, 12 k-points) on 16 vCPUs, summing to 32 min.", "r²SCAN DFPT permittivity and Born charges with their ground state (24 atoms, 40 k-points, further k-points of its own for the field's response): 96 s on 16 vCPUs (AMD EPYC).", "phono3py and FourPhonon, phonon Boltzmann transport with three-phonon scattering and randomly sampled four-phonon processes, after a fit of force constants to given forces (24 atoms, 325 three-phonon q-points): 6.5 min on 16 vCPUs (AMD EPYC).", "Together these used 11 vCPU-hours."]}}